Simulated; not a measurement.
{"formula": "AgBi4F13", "space_group": "I-4", "property": "piezoelectric response", "method": {"name": "r²SCAN, from the Berry phases and stresses of strained cells, the Born charges and the vibrations at Γ, at 0 K", "program": "dft", "known_error": "In our tests of r²SCAN on three crystals like wurtzite, d₃₃ was 2 to 20% from the measured one, and a soft crystal's coefficients, or those whose electrons' and atoms' parts largely cancel, can be much further off."}, "notes": ["The coefficients are the independent ones of one domain, in Voigt's notation, with x along a and y in the plane of a and b. e is for a held strain, and d for a free crystal. Both change sign in the inverted crystal.", "The values leave out spin–orbit coupling.", "The remaining notes are on the crystal's structure and ground state.", "r²SCAN puts Cu's and Ag's filled d levels too high, so such a compound's gap is typically 1 to 2 eV too narrow, and can close.", "With spin–orbit coupling a gap in r²SCAN is usually too narrow, so it needn't be nearer the real one than the gap without."], "structure": {"cell": {"a": 9.093, "c": 6.043}, "sites": [["Ag", "2a", 0, 0, 0], ["Bi", "8g", 0.0618, 0.2976, 0.5095], ["F", "2c", 0, 0.5, 0.25], ["F", "8g", 0.0665, 0.3588, 0.8935], ["F", "8g", 0.0834, 0.8588, 0.6871], ["F", "8g", 0.1204, 0.7704, 0.2765]], "relaxed_in": "r²SCAN", "starting_structure": "a guess, made by putting other elements into another crystal's structure, and relaxing or resizing it with learned potentials"}, "values": {"largest_longitudinal_e_C_per_m2": 0.79, "largest_longitudinal_d_pC_per_N": 14.6, "largest_shear_d_pC_per_N": 30.2, "size_of_hydrostatic_d_pC_per_N": 0.0, "largest_longitudinal_g_mV_m_per_N": 51.1, "largest_thickness_coupling_k2_percent": 2.5, "largest_shear_thickness_coupling_k2_percent": 6.7, "largest_clamped_film_e31f_C_per_m2": 0.93, "largest_harvesting_figure_GPa": 2.9, "e_C_per_m2": {"e14": 0.55, "e15": 0.54, "e31": 0.22, "e36": 0.51}, "d_pC_per_N": {"d14": 21.5, "d15": 21.1, "d31": 3.6, "d36": 14.4}, "elastic_constants_GPa": {"C11": 84.2, "C12": 33.6, "C13": 35.2, "C33": 99.7, "C44": 25.4, "C66": 34.1, "C16": 2.9}}, "ground_state": {"method": "r²SCAN", "program": "dft", "energy_above_hull_meV_per_atom": 0, "magnetic_order": "none"}, "notes_on_the_results": {"notes": ["The longitudinal e is largest in size along (x, y, z) = (0.74, 0.35, 0.58), at +0.79 C/m². Of that, +0.05 comes from the electrons with the atoms held, and +0.74 from the atoms' shifts.", "A plate's most nearly longitudinal thickness vibration has a coupling k² of up to 2.5%, with the plate's normal along (x, y, z) = (0.72, 0.33, 0.61). Along it, the static permittivity with the cell held is 30.4, and the stiffness against stretching is 90 GPa. A shear thickness vibration's k² is up to 6.7%, with the normal along (x, y, z) = (−0.39, 0.92, 0.00). Its motion is along (x, y, z) = (0.00, 0.00, 1.00), with an e of 0.77 C/m² in size and a stiffness at zero field of 25.4 GPa. The static permittivity along that normal is 36.3.", "In a film that its substrate holds in the plane, the transverse coefficient e₃₁,f, which is the charge on its faces for a stretch in the plane, is up to 0.93 C/m² in size, with the film's normal along (x, y, z) = (0.70, 0.55, 0.45). With that normal, e₃₁,f is −0.93 C/m² for a stretch along (x, y, z) = (−0.63, 0.19, 0.75), against −0.29 for one across that. Of the −0.93, −0.05 comes from the electrons with the atoms held, and −0.88 from the atoms' shifts. The harvesting figure e₃₁,f²/ε is up to 2.9 GPa, with the normal along (x, y, z) = (0.70, 0.51, 0.49), where the film's relative permittivity is 33.3.", "In size, the largest longitudinal d is 14.6 pC/N, along (x, y, z) = (0.74, 0.34, 0.58). The largest voltage coefficient g of a plate with electrodes on its faces, which is d over the free crystal's permittivity, both along its normal, is 51.1 mV m/N, along (x, y, z) = (0.69, 0.32, 0.65). The largest shear coefficient of any cut is 30.2 pC/N in size, with the field along (x, y, z) = (0.38, 0.93, 0.00), and the shear in the plane normal to the field. The crystal isn't polar, so an equal pressure on all sides gives no polarisation."]}, "run_times": {"this_property": ["r²SCAN DFPT Γ-point phonons, permittivity and Born charges with their ground state (18 atoms, 45 k-points, further k-points of its own for the field's response): 49 s on 16 vCPUs (AMD EPYC).", "r²SCAN single point with Berry-phase polarisation, 5 runs (18 atoms, 4×4×4 k-mesh): 12 to 55 s each on 4 vCPUs (Intel Xeon), summing to 3.3 min.", "Together these used 26 vCPU-minutes."]}}